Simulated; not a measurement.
{"formula": "CaVO3", "space_group": "Pnma", "property": "a calculation that gave no result", "of": {"calculation": "the phonons' Boltzmann equation", "settings": {"functional": "r2SCAN+U", "temperature": 300, "grain": 100}}, "method": {"name": "the phonons' Boltzmann equation, for the crystal as relaxed in r²SCAN+U (U = 1 eV on V)", "program": "dft"}, "notes": ["Those differ slightly, which adds to the error of any difference between the runs, and can by itself fail a check.", "The remaining notes are on the crystal's structure and ground state.", "r²SCAN+U can choose the wrong magnetic order, or give one to a crystal that really has none.", "A U can give moments to a compound with one d electron that really has none, as it does the metal SrVO₃, and VO₂, whose ions really pair."], "structure": {"cell": {"a": 5.302, "b": 7.669, "c": 5.296}, "sites": [["Ca", "4c", 0.036, 0.25, 0.4961], ["V", "4a", 0, 0, 0], ["O", "4c", 0.4851, 0.25, 0.5677], ["O", "8d", 0.2183, 0.5343, 0.7011]], "relaxed_in": "r²SCAN+U (U = 1 eV on V)", "starting_structure": "a calculated one from the Materials Project"}, "ground_state": {"method": "r²SCAN+U", "program": "dft", "energy_above_hull_meV_per_atom": 0, "magnetic_order": "antiferromagnetic"}, "notes_on_the_results": {"notes": ["The conductivity isn't settled, since in 10 of the 35 pairs of displaced supercells the electrons settled with other magnetic moments than the crystal's at rest."]}, "run_times": {"this_calculation": ["Drawing of randomly displaced supercells: 4 s on 4 vCPUs (AMD EPYC).", "r²SCAN+U single point, 73 runs (spin-polarised): from 1.8 min (60 atoms, 36 k-points) to 25 min (100 atoms, 48 k-points) on 16 vCPUs (AMD EPYC), summing to 8.0 h.", "r²SCAN+U single point, with its SCF unconverged (80 atoms, 18 k-points, spin-polarised): 16 min on 16 vCPUs (AMD EPYC).", "r²SCAN+U single point (80 atoms, 18 k-points, spin-polarised): 17 min on 32 vCPUs (AMD EPYC).", "Together these used 141 vCPU-hours."]}}